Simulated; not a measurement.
{"compound": "Zr(C13H14)(OMe)(Me)", "formula": "C15H20OZr", "g_per_mol": 307.5, "ligands_with_charges_guessed_from_their_bond_lengths": {"C13H14": "CC(C)(c1ccc[cH-]1)c1ccc[cH-]1, bound by 10 C", "OMe": "C[O-], bound by 1 O", "Me": "[CH3-], bound by 1 C"}, "crystal": "The start is a measured structure (at 100 K, Black et al., 2008, doi:10.1039/b807205a; COD 7202225). As it's used here, it's in P2_1/c and is made of molecules, with 4 C15H20OZr in a primitive cell.", "method": "Plane-wave PAW DFT in VASP 6.6.1, at 520 eV, without spin–orbit coupling. rev-vdW-DF2 relaxed the crystal, with its cell and in its starting symmetry unless a mode at Γ proved clearly unstable, and the free molecule. r²SCAN-D4, r²SCAN+rVV10 and, in all but the dearest crystals, PBE0-D4 are single points on those structures. The compound is taken to stay this crystal and to evaporate whole: melting, other crystal forms, the loss of a ligand and decomposition weren't calculated, so a value doesn't show that it can be sublimed. Each molecule is in a cube that keeps it over 9 Å from its images, with a dipole correction. The crystal's k-mesh is 2×2×2 for its energies, in a primitive cell of 7.6×12.5×14.2 Å, and repeats over at least 10.5 Å for its relaxation. PBE0's exact exchange is cut off at 7 Å in both phases. No larger or smaller molecule was tried in the vapour. Every method shares rev-vdW-DF2's harmonic vibrations. The crystal has no thermal expansion or disorder, which overstates the entropy of sublimation and the pressure. The gas is ideal, with one conformer and any mirror image. Above its melting point the real pressure is the liquid's, which is lower. The vibrations come from finite differences, of 0.007 Å in the gas and 0.007 Å in the crystal, in a cell of 296 atoms at one k-point, with Phonopy and no dipole–dipole correction. Imaginary modes count as real, and none as under 8 cm⁻¹. By our own approximation, each group that can turn has a weak further spring, so that its entropy tends to a free rotor's and doesn't grow without limit.", "known_errors": ["In a check against measurements, rev-vdW-DF2 met our marks for enthalpies and temperatures, but missed our mark for changes between like compounds. They're mostly halides, carbonyls, cyclopentadienyls and β-diketonates, with no amide or alkoxide. Some vibrations, single points and gases' shapes were redone after its first scores.", "On 69 measured crystals the enthalpy's mean error was 13% in rev-vdW-DF2, 13% in r²SCAN-D4, 19% in r²SCAN+rVV10 and 11% in PBE0-D4, with biases of +8%, +3%, +17% and +3%. Part of that is the measurements', as two of one compound differ by 13% on average, in the 39 that have several. In rev-vdW-DF2 the change between 92 like pairs was off by 14 kJ/mol (81% of its mean size), with the right sign in 40 of the 53 changes of 10 kJ/mol or more.", "On 29, the kelvins at which a measured pressure is reached were off by 8%, 12%, 8% and 12%, in that order of methods, and the pressures by a mean 1.0, 1.6, 1.0 and 1.7 powers of ten. For the 16 metal-organics, hypothetical packings included, log10 of the calculated pressure over the measured one averaged +1.2, +1.9, +0.1 and +2.4, and 9 M(acac)3's entropies of sublimation were 12 to 20% too high, which r²SCAN+rVV10's high enthalpies offset.", "Hypothetical packings were off by 24% in 25 enthalpies and 15% in 6 temperatures, in rev-vdW-DF2. The worst temperature, ZrBr4's, was off by -44%.", "A second DFT program, our DFT code, repeated 44 early crystals' static energies on the same structures. It differed by a mean 1.5% in r²SCAN+rVV10, but was always lower in rev-vdW-DF2: by 4 to 7% for compounds with carbon, and by up to 18% for halides.", "In small crystals, 680 eV (six tested) or finer grids (five) moved the static energies by 0.6% at most. Another 3 Å on the least vacuum and the mesh's least repeat (eleven) moved them by up to 0.3%, or 2% in SbI3. A larger cell for the vibrations moved six crystals' entropies by up to 1.6%, and their lowest optical modes by up to 7%, but in 39 whose first cell had forces of over 0.04 eV/Å it moved the entropy by up to 6%, and in 17 of those a low mode by 10 to 58%. ", "For a random 30 early molecules of over 35 atoms, a longer search of the gas's shapes, from another seed, gained at most 0.6 kJ/mol (0.3% of the static energy). "], "spin": {"net_unpaired_electrons": "0", "about": "No other spin of the crystal's own molecule was calculated."}, "sublimation": [{"change": "Zr(C13H14)(OMe)(Me), crystal → Zr(C13H14)(OMe)(Me), gas", "static_energy_kJ_per_mol": {"rev-vdW-DF2": 110.4, "r²SCAN-D4": 96.7, "r²SCAN+rVV10": 115.6, "PBE0-D4": 92.4, "range": "23.2 kJ/mol, 22% of their mean size"}, "enthalpy_at_298_K_kJ_per_mol": {"rev-vdW-DF2": 105.8, "r²SCAN-D4": 92.2, "r²SCAN+rVV10": 111.0, "PBE0-D4": 87.9, "range": "23.1 kJ/mol, 23% of their mean size"}, "entropy_at_298_K_and_1_bar_J_per_mol_K": 227, "zero_point_change_kJ_per_mol": -3.3}], "vapour_pressure_over_the_crystal": {"°C": [25, 50, 100, 150], "log10_Pa": {"r²SCAN-D4": [0.7, 4.0, 5.5], "r²SCAN+rVV10": [-2.6, -1.1, 1.3, 3.1], "PBE0-D4": [1.5, 2.7, 4.6, 6.0]}, "K_at_which_it_is_133_Pa_(1_Torr)": {"rev-vdW-DF2": 375, "r²SCAN-D4": 327, "r²SCAN+rVV10": 394, "PBE0-D4": 311, "range": "83 K, 24% of their mean size"}}, "parts_of_the_first_static_energy_kJ_per_mol": {"parting_the_rigid_molecules_in_rev-vdW-DF2": 115.0, "their_relaxing_in_the_gas_in_rev-vdW-DF2": -4.6, "the_D4_term_of_r²SCAN-D4": 60.1, "the_D4_term_of_PBE0-D4": 97.6}, "in_rev-vdW-DF2": {"mean_bonds_Å": {"measured": {"Zr–O": 1.93, "Zr–C": 2.506}, "relaxed_crystal": {"Zr–O": 1.951, "Zr–C": 2.514}, "gas": {"Zr–O": 1.943, "Zr–C": 2.52}}, "crystal": {"density_g_per_cm3": 1.524, "short_contacts_between_molecules_Å": {"H···H": 2.04, "C···H": 2.73, "O···H": 2.53}, "lowest_optical_modes_at_Γ_cm-1": "28 29 30 31 35 36 39 43 47 48 49 49", "space_group": "P2_1/c", "hall_symbol": "-P 2ybc", "cell_Å_and_degrees": [7.578, 14.198, 14.377, 90.0, 119.93, 90.0], "fractional_sites": "Zr 0.8173 0.2934 0.4559; O 0.6497 0.3931 0.3582; C 0.5020 0.4646 0.3236; C 0.5395 0.1207 0.5856; C 0.8952 0.0616 0.6651; C 0.7431 0.1345 0.5886; C 0.1215 0.3193 0.4620; C 0.8154 0.1472 0.3476; C 0.6114 0.1776 0.3021; C 0.0297 0.3648 0.6473; C 0.8281 0.3978 0.6042; C 0.8821 0.1172 0.4548; C 0.5524 0.1684 0.3814; C 0.0269 0.2648 0.6573; C 0.6994 0.3185 0.5855; C 0.7195 0.1293 0.4764; C 0.8229 0.2355 0.6207; H 0.3611 0.4383 0.3197; H 0.4636 0.4898 0.2430; H 0.5577 0.5254 0.3791; H 0.4197 0.1676 0.5275; H 0.4864 0.0475 0.5634; H 0.5597 0.1345 0.6658; H 0.9177 0.0712 0.7464; H 0.0444 0.0662 0.6700; H 0.8358 0.9899 0.6378; H 0.2457 0.2781 0.5262; H 0.1139 0.3025 0.3851; H 0.1593 0.3948 0.4801; H 0.9047 0.1458 0.3073; H 0.5172 0.2052 0.2214; H 0.1639 0.4078 0.6695; H 0.7785 0.4708 0.5860; H 0.0347 0.0918 0.5112; H 0.4050 0.1885 0.3714; H 0.1589 0.2187 0.6858; H 0.5341 0.3211 0.5491"}, "gas": {"Zr(C13H14)(OMe)(Me)": {"search": "The learned potential OrbMol-v2 relaxed 16 shaken starts, with any groups turned, and no other isomer tried. DFT relaxed the shape that it has in the crystal's start, and the potential's lowest. They ended within 0.3 kJ/mol.", "ligand_atoms_at_bonding_distance": "Zr has 11 C and 1 O", "dipole_D": 1.7, "symmetry_within_0.3_Å": {"symmetry_number": 1}, "lowest_modes_cm-1": "13 28 62 69 143 147 189 191 196 201 202 218", "structure_Å": "Zr 0.010 -0.562 0.516; O -1.298 -1.693 1.404; C -2.449 -2.340 1.866; C -0.877 2.458 -2.351; C 1.601 2.432 -2.046; C 0.282 1.787 -1.605; C 1.931 -1.362 1.467; C 0.532 1.404 2.139; C -0.867 1.384 1.968; C 0.944 -1.924 -1.495; C -0.458 -1.914 -1.633; C 1.127 1.698 0.877; C -1.143 1.636 0.594; C 1.410 -0.582 -1.611; C -0.871 -0.563 -1.806; C 0.096 1.863 -0.086; C 0.294 0.271 -1.824; H -2.989 -2.830 1.034; H -3.138 -1.624 2.351; H -2.180 -3.115 2.606; H -0.900 3.535 -2.124; H -0.751 2.332 -3.438; H -1.853 2.037 -2.076; H 1.739 2.305 -3.130; H 2.472 1.990 -1.542; H 1.590 3.508 -1.817; H 2.869 -0.886 1.137; H 1.859 -1.241 2.562; H 2.008 -2.442 1.251; H 1.069 1.227 3.067; H -1.607 1.177 2.738; H 1.568 -2.799 -1.328; H -1.117 -2.778 -1.580; H 2.197 1.749 0.689; H -2.134 1.666 0.146; H 2.447 -0.271 -1.516; H -1.900 -0.227 -1.921"}}}, "doubts": ["Some of these results are doubtful; see the notes after them."], "notes_on_the_results": {"doubts": ["Free Zr(C13H14)(OMe)(Me) has 1 mode under 15 cm⁻¹ in size. Unless it's only a group's turning, such a mode swings too far in the harmonic model, and each may overstate the pressure two to four times."]}, "run_times": ["r²SCAN single point on a molecule, to choose its spin, in VASP (37 atoms): 58 s on 16 vCPUs (AMD EPYC).", "rev-vdW-DF2 relaxation of a crystal and its cell in VASP (148 atoms): 1,942 s on 16 vCPUs (AMD EPYC).", "rev-vdW-DF2 force constants of a crystal by finite differences in VASP, 13 runs (296 atoms): 1,838 to 3,435 s each on 32 vCPUs (AMD EPYC, Intel Xeon).", "phonons and free energies from the force constants, in Phonopy (148 atoms): 8 s on 4 vCPUs (Intel Xeon).", "single points on a crystal, up to r²SCAN+rVV10, in VASP (148 atoms): 884 s on 16 vCPUs (AMD EPYC).", "single points on a crystal, up to PBE0, in VASP (148 atoms): 4,532 s on 32 vCPUs (AMD EPYC).", "rev-vdW-DF2 single point on a molecule in its crystal's shape, in VASP (37 atoms): 86 s on 16 vCPUs (AMD EPYC).", "a search of a molecule's shapes, with the learned potential OrbMol-v2 (37 atoms): 116 s on 8 vCPUs (AMD EPYC).", "rev-vdW-DF2 relaxation of a molecule in VASP, 2 runs (37 atoms): 820 to 1,218 s each on 16 vCPUs (AMD EPYC).", "rev-vdW-DF2 force constants of a molecule by finite differences in VASP, 3 runs (37 atoms): 1,530 to 2,364 s each on 16 vCPUs (AMD EPYC, Intel Xeon).", "single points on a molecule, up to r²SCAN+rVV10, in VASP (37 atoms): 437 s on 16 vCPUs (AMD EPYC).", "single points on a molecule, up to PBE0, in VASP (37 atoms): 227 s on 16 vCPUs (AMD EPYC)."]}